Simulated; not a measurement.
{"formula": "VP2Se6", "space_group": "R3", "property": "Bader charges", "method": {"name": "r²SCAN+rVV10, with Bader's analysis of the density", "program": "our DFT code", "known_error": "In our tests on over 100 crystals, our DFT code's and VASP's mean charges of an element differed by 0.01 e in the median, and by about 0.3 e at most, in perchlorates, where our DFT code's match a calculation with all the electrons."}, "notes": ["A Bader charge is not an oxidation state: in a salt it's usually smaller, and in an alloy it also counts how the atoms share the space.", "Our own script averages the atoms' charges, and gives any maximum of the density on a bond between two like atoms of a non-metal or metalloid to those atoms.", "Electrons between the atoms, as in an electride, count as an atom's unless the density has a maximum there.", "The remaining notes are on the crystal's structure and ground state.", "r²SCAN+rVV10 can give a metal moments that are too large, or that the real one lacks, and can choose the wrong order."], "caution": "The crystal's structure or ground state is in some doubt; see the notes after the results.", "structure": {"cell": {"a": 6.236, "c": 19.621}, "sites": [["V", "3a", 0, 0, 0], ["P", "3a", 0, 0, 0.2773], ["P", "3a", 0, 0, 0.3884], ["Se", "9b", 0.021, 0.3608, 0.7502], ["Se", "9b", 0.0222, 0.6608, 0.583]], "relaxed_in": "r²SCAN+rVV10", "starting_structure": "a calculated one from the Alexandria database"}, "values": {"mean_charges_e": {"V": 1.43, "P": 0.39, "Se": -0.37}, "mean_basin_volumes_Å3": {"V": 10.5, "P": 14.9, "Se": 30.0}}, "ground_state": {"method": "r²SCAN+rVV10", "program": "our DFT code", "energy_above_hull_meV_per_atom": 14, "magnetic_order": "antiferromagnetic"}, "notes_on_the_results": {"notes": ["The remaining notes are on the crystal's structure and ground state.", "Against the structure on which the magnetic orders were first compared, the lowest one's relaxation strains the crystal by up to 1.1% and shifts atoms by up to 0.12 Å.", "The V ions lie on a symmetry axis and, by a rough count from the net moment, may have their d level partly filled, and no run started from a Jahn–Teller distortion that alternates from ion to ion. So r²SCAN+rVV10 could have missed a gap that needs such a distortion, or an order of the orbitals or charges.", "The ground state's bands, in r²SCAN+rVV10, touch or overlap only slightly, and that functional can close a real gap."]}, "run_times": {"this_property": ["Our DFT code, r²SCAN+rVV10 single point with Bader charges (36 atoms, 128 k-points, spin-polarised): 4.9 min on 16 vCPUs (AMD EPYC)."]}}